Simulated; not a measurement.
{"formula": "CaScAu4Ga2", "space_group": "R-3m", "property": "relaxed structure and formation energy", "method": {"name": "r²SCAN", "program": "our DFT code", "known_error": "On alloys and other crystals with few anions or none in our tests, it missed measured formation enthalpies by 0.05 eV per atom and volumes by 1.5% on average. Its competing phases and elements may have used any of our builds. Put on one zero, their energies agreed within 0.13 meV per atom in nine of ten, but about one magnetic run in fifty ended in another state."}, "notes": ["The values with spin–orbit coupling rest on a further run, with no atom moved. All the others leave it out. In our tests on six compounds, our DFT code and VASP differed by 0.01 eV per atom on average in the coupling's effect on the formation energy.", "The hull is built from a list of measured and predicted phases of these elements, in the same method. Most of those were relaxed by a learned potential and then loosely by DFT, which in a few left the potential's cell as it was.", "In our tests the cohesive energies of 22 transition metals missed by 0.4 eV per atom on average, and a compound carries its elements' errors in proportion.", "The states at the Fermi level are averaged over about 0.1 eV.", "A label such as Au1 counts that element's sites, in the structure's order.", "The formation energy is relative to fcc Ca, hcp Sc (ferromagnetic in r²SCAN, unlike the real metal; the moments lower that metal by about 40 meV per Sc atom), fcc Au and α-Ga.", "Our list of phases has no other structure of this formula, so none was compared."], "structure": {"cell": {"a": 4.569, "c": 25.453}, "sites": [["Ca", "3a", 0, 0, 0], ["Sc", "3b", 0, 0, 0.5], ["Au", "6c", 0, 0, 0.125], ["Au", "6c", 0, 0, 0.3922], ["Ga", "6c", 0, 0, 0.2458]], "relaxed_in": "r²SCAN", "before_relaxation": {"source": "a calculated one from the Alexandria database", "space_group": "R-3m", "cell": {"a": 4.776, "c": 23.552}, "sites": [["Ca", "3a", 0, 0, 0], ["Sc", "3b", 0, 0, 0.5], ["Au", "6c", 0, 0, 0.1334], ["Au", "6c", 0, 0, 0.3829], ["Ga", "6c", 0, 0, 0.2514]]}}, "values": {"formation_energy_eV_per_atom": -0.59, "energy_above_hull_meV_per_atom": 116, "cohesive_energy_eV_per_atom": 3.77, "band_gap_eV": 0.0, "states_at_fermi_level_per_eV_per_atom": 0.38, "unenhanced_sommerfeld_coefficient_mJ_per_K2_per_mol_of_atoms": 0.89, "density_g_per_cm3": 10.96, "volume_Å3_per_atom": 19.17, "magnetic_order": "none", "formation_energy_with_spin_orbit_eV_per_atom": -0.6, "band_gap_with_spin_orbit_eV": 0.0, "states_at_fermi_level_with_spin_orbit_per_eV_per_atom": 0.36, "dimensions_of_bonding": 3, "is_polar": false, "nearest_neighbours_Å": {"Au–Ga": 2.74, "Sc–Au": 2.74, "Ca–Au": 3.03}, "neighbours": {"Ca": "8 Au (6 at 3.03 and 2 at 3.18 Å) and 6 Ga at 3.45 Å", "Sc": "8 Au (2 at 2.74 and 6 at 2.84 Å) and 6 Ga at 3.32 Å", "Au1": "4 Ga (3 at 2.80 and 1 at 3.07 Å), 3 Sc at 2.84 Å, 6 Au (3 at 3.13 and 3 at 3.38 Å) and 1 Ca at 3.18 Å", "Au2": "3 Ga at 2.74 Å, 1 Sc at 2.74 Å, 3 Ca at 3.03 Å and 3 Au at 3.13 Å", "Ga": "7 Au (3 at 2.74, 3 at 2.80 and 1 at 3.07 Å), 3 Sc at 3.32 Å and 3 Ca at 3.45 Å"}, "lowest_mixture_of_other_formulas": [{"formula": "CaAu2Ga2", "space_group": "P4/nmm", "share_of_atoms": 0.625, "formation_energy_eV_per_atom": -0.605, "structure_is_by_analogy": true}, {"formula": "ScAu2", "space_group": "I4/mmm", "share_of_atoms": 0.375, "formation_energy_eV_per_atom": -0.874, "structure_is_from": "the Materials Project"}], "energy_above_that_mixture_meV_per_atom": 116}, "notes_on_the_results": {"notes": ["DFT reaches this structure both by itself and after a learned potential has taken the relaxation's first steps. No distortion of lower symmetry was looked for, except any that an order of spins or orbitals brings, so the crystal may be unstable against one.", "No lower state came from starting with parallel or opposed spins."]}, "run_times": {"relaxation_and_ground_state": ["The learned potential PET-MAD, first guess at the structure, which DFT may not use (8 atoms): 13 s on 4 vCPUs (Intel Xeon).", "Our DFT code, r²SCAN single point, 12 runs (8 atoms): from 5 s (64 k-points, spin-polarised) to 14 s (722 k-points) on 4 vCPUs (AMD EPYC), summing to 1.9 min.", "Our DFT code, r²SCAN single point, 6 runs (16 atoms, 128 k-points, spin-polarised, light settings): 9 to 18 s each on 16 vCPUs (AMD EPYC), summing to 81 s.", "Our DFT code, r²SCAN relaxation, 3 runs (8 atoms): from 8 s (108 k-points, 4 steps) to 22 s (256 k-points, 7 steps) on 4 vCPUs (AMD EPYC), summing to 44 s.", "Our DFT code, r²SCAN relaxation (8 atoms, 784 k-points, 8 steps): 17 s on 16 vCPUs (AMD EPYC).", "Our DFT code, r²SCAN single point with band energies (8 atoms, 338 k-points, bands at 156 k-points): 7 s on 16 vCPUs (AMD EPYC).", "Our DFT code, r²SCAN single point with density of states (8 atoms, 196 k-points, 1,568-point k-mesh for the density of states): 18 s on 16 vCPUs (Intel Xeon).", "Our DFT code, r²SCAN+SOC single point with density of states (8 atoms, 196 k-points, 1,568-point k-mesh for the density of states): 18 s on 16 vCPUs (AMD EPYC).", "Together these used 49 vCPU-minutes."]}}